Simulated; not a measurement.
{"formula": "Rb2Nb2P2S11", "space_group": "P2_1/m", "property": "band gap under pressure", "method": {"name": "r²SCAN+rVV10, from cells of slightly less and more volume with the shape and atoms relaxed, at 0 K", "program": "dft", "known_error": "In our tests of r²SCAN on nine mostly stiff crystals without moments, the gap's dE/d ln V was on average 1.0 eV from the measured one and its dE/dP 7 meV per GPa, though a soft crystal's error per GPa can be many times that."}, "notes": ["The remaining notes are on the crystal's structure and ground state.", "The gap in r²SCAN+rVV10 is typically 20 to 30% too narrow, by our tests."], "caution": "Some of these results are doubtful; see the notes after them.", "structure": {"cell": {"a": 6.738, "b": 7.045, "c": 18.313, "beta": 97.98}, "sites": [["Rb", "2e", 0.2272, 0.25, 0.0091], ["Rb", "2e", 0.255, 0.25, 0.4955], ["Nb", "4f", 0.2996, 0.0497, 0.7444], ["P", "2e", 0.6885, 0.25, 0.3955], ["P", "2e", 0.7965, 0.25, 0.1237], ["S", "2e", 0.0512, 0.25, 0.6839], ["S", "2e", 0.4392, 0.25, 0.8488], ["S", "2e", 0.5377, 0.25, 0.1759], ["S", "2e", 0.6127, 0.25, 0.7686], ["S", "2e", 0.7316, 0.25, 0.0139], ["S", "2e", 0.7742, 0.25, 0.5033], ["S", "2e", 0.9055, 0.25, 0.3264], ["S", "4f", 0.0448, 0.5157, 0.8364], ["S", "4f", 0.4887, 0.5204, 0.6396]], "relaxed_in": "r²SCAN+rVV10", "starting_structure": "a measured one from the Crystallography Open Database"}, "values": {"gap_slope_with_pressure_meV_per_GPa": -28.8, "gap_slope_with_log_volume_eV": 0.51, "least_direct_gap_slope_with_log_volume_eV": 0.5, "hydrostatic_bulk_modulus_GPa": 17.6}, "ground_state": {"method": "r²SCAN+rVV10", "program": "dft", "energy_above_hull_meV_per_atom": 0, "band_gap_eV": 1.36, "magnetic_order": "none"}, "notes_on_the_results": {"notes": ["With 2% less and more volume (steps of 0.02 in ln V), and the shape and atoms relaxed, the pressure changes by +0.38 and −0.32 GPa, which is a bulk modulus of 17.6 GPa. Each 1% of volume changes a by 0.59%, b by 0.14% and c by 0.26%, and the angles too.", "The r²SCAN+rVV10 gap changes by −10 meV when squeezed and by +10 meV when stretched, so dE/d ln V is 0.51 eV and dE/dP is −28.8 meV per GPa.", "The gap stays direct, so the least direct gap has nearly the same slope.", "A slope of under 1 eV in the volume is within the method's error, so even its sign is unsure."]}, "run_times": {"this_property": ["r²SCAN+rVV10 relaxation in a fixed cell, 9 runs (34 atoms, 50 k-points): from 37 s (4 steps) to 82 s (7 steps) on 16 vCPUs (AMD EPYC), summing to 7.6 min.", "r²SCAN+rVV10 single point with band energies, 3 runs (34 atoms, 12 k-points, bands at 32 k-points): 18 to 20 s each on 16 vCPUs (AMD EPYC), summing to 56 s.", "Together these used 2.3 vCPU-hours."]}}